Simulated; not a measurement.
{"formula": "SrSbS3", "space_group": "C2/m", "property": "band gap", "method": {"name": "HSE06, without phonons or spin–orbit coupling, but for the values that name the coupling", "program": "dft", "known_error": "In our tests on 27 semiconductors to which it gave under 1 eV, HSE06 missed the measured gap by 0.2 eV on average."}, "notes": ["HSE06's band edges were sought on its k-mesh, at points where the ground state's bands lie at or near their edges, and where its own levels pointed to a narrower gap. So a place that symmetry doesn't fix is usually taken from those bands, and is only rough.", "The change that spin–orbit coupling makes to the gap is from HSE06 made self-consistent with it.", "Coordinates of k are in the reciprocal axes of the conventional cell."], "structure": {"cell": {"a": 14.669, "b": 5.394, "c": 7.348, "beta": 112.32}, "sites": [["Sr", "4i", 0.1149, 0, 0.3232], ["Sb", "4i", 0.341, 0, 0.106], ["S", "4i", 0.1359, 0, 0.9162], ["S", "4i", 0.3333, 0, 0.4289], ["S", "4i", 0.4643, 0, 0.8454]], "relaxed_in": "r²SCAN+rVV10", "starting_structure": "a calculated one from the Alexandria database"}, "values": {"band_gap_eV": 0.93, "gap_type": "indirect", "valence_top_at": "near k = (0.02, 0.56, −0.13)", "conduction_bottom_at": "near k = (0.95, 0.47, −0.49)", "least_direct_gap_eV": 1.03, "least_direct_gap_at": "near k = (0, 0.54, 0.29)", "band_gap_with_spin_orbit_eV": 0.9, "least_direct_gap_with_spin_orbit_eV": 0.99}, "ground_state": {"method": "r²SCAN+rVV10", "program": "dft", "energy_above_hull_meV_per_atom": 155, "band_gap_eV": 0.72, "band_gap_with_spin_orbit_eV": 0.68, "magnetic_order": "none"}, "run_times": {"this_property": ["HSE06 single point with band energies, 2 runs (10 atoms): 7 s (16 k-points, bands at 3 k-points) and 14 s (60 k-points, bands at 5 k-points) on 16 vCPUs (AMD EPYC).", "HSE06+SOC single point with band energies (10 atoms, 16 k-points, bands at 3 k-points): 87 s on 16 vCPUs (Intel Xeon).", "Together these used 29 vCPU-minutes."]}}